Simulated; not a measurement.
{"material": "Li2CdSn", "space_group": "Fm-3m (225)", "method": "Plane-wave PAW DFT in our DFT code, on a perfect, fully ordered crystal, which may really be disordered, or stable only at another pressure or temperature. The main method, r²SCAN, relaxed it at 0 K within its space group, and searched its primitive cell for a lower electronic or magnetic state. Its Fermi surface is in r²SCAN, PBEsol, LAK (the meta-GGA of Lebeda, Aschebrock and Kümmel), HSE06 and r²SCAN with spin–orbit coupling, all from that structure and any moments, with no further search. Spin–orbit coupling is left out unless it's named. The interpolated bands were cut into sheets at a row of energies, for a thermal mean at 295 K, and Chambers's formula was summed over the electrons' semiclassical orbits on them, without magnetic breakdown. Except in any section on phonons, the scattering isn't calculated. Every state is assumed to have either the same mean free path λ or the same relaxation time, whose size then cancels from the weak-field Hall coefficient.", "definitions": "The Hall tensor R is that of E = (R B) × J, and is negative for electrons. Its mean is a third of its trace. The Hall density is 1/|eR|, from that mean, and counts the carriers only for a single round pocket. ρλ is the resistivity times an equal path, and its mean is that of the mean conductivity. The Hall mobility is the size of the mean R over the mean resistivity, so in an anisotropic metal it mixes directions. It's left out where the anisotropy is extreme, or puts it above the mobility for every choice of axes. The ballistic conductance is per area of the named plane. x lies along a, y in the plane of a and b, and z at right angles to both.", "tests": "Our tests, as shares of a Hall tensor's largest component (or of 0.5e-10 m³/C, if that is more), for assumed scattering: in the main method, finer meshes and sheets moved about 4,000 metals' tensors at 0 K by a median 0.3%, about one in 100 by over 10%, and the worst by 56%. Our own sum over the triangles stands in for the orbits where the usual sheets failed, where ρλ differs over tenfold between directions, or where the tensors at 0 and 295 K lie very far apart. In PBEsol, VASP with BoltzTraP2 repeated 131 cells of up to 8 atoms within a median 2.5% for equal paths and 5% for equal times, though a tenth were over about 20% off, and the worst 73%. The finer settings moved the mean transverse magnetoresistance at 100 T nm by a median 0.3% of itself and up to 20%, where it's over 0.001%. HSE06's k-mesh is twice as coarse as the others', and neither it nor the phonons' meshes were tested.", "lab_check": "Our Hall coefficients missed their lab check, which was fixed beforehand for equal paths. In 15 nonmagnetic compounds at room temperature, two of them silicides and none an aluminide, the main method's differed from the measured ones by a median 59%, with one sign wrong, and 5 of 14 elements' signs were wrong too. For equal times the compounds' differed by 57%, with no sign wrong. With the phonons' own scattering they differed by 39%, with no sign wrong, in the 14 that gave a value. Most of the measurements are of films or were read off figures, and three doubtful ones were left out. Other studies of three of our worst misses, which we looked for only afterwards, differ from those used by up to tenfold and lie nearer to ours, so these figures may overstate our errors up to twofold.", "series": ["Crystals in Fm-3m with 1 Cd, 2 Li and 1 X in the primitive cell: Hall coefficients"], "doubts": ["Some of these results are doubtful; see the notes after them."], "with_the_phonons'_scattering": {"method": "The linearised Boltzmann equation was solved at 295 K, at each functional's own 0 K lattice and without spin–orbit coupling, with harmonic phonons and their couplings from density-functional perturbation theory. It leaves out thermal expansion, anharmonicity, defects and all other scattering. The mean free path is ρλ over the resistivity, averaged over three axes.", "doubts": ["Some of these results are doubtful; see the notes after them."], "by_method": {"PBEsol": {"Hall_coefficient_1e-10_m3_C": 0.392, "resistivity_uohm_cm": 18.2, "mean_free_path_nm": 6.39, "Hall_mobility_cm2_V_s": 2.2, "cell_lengths_A": [6.611, 6.611, 6.611]}, "RPBE": {"Hall_coefficient_1e-10_m3_C": -0.013, "resistivity_uohm_cm": 22.7, "mean_free_path_nm": 5.3, "cell_lengths_A": [6.834, 6.834, 6.834]}}, "no_result": {"r²SCAN": "Its harmonic phonons have imaginary modes, of up to 1.4i meV, beside which the scattering has no converged value."}, "the_resistivity's_lab_check": "This method missed its lab check. At room temperature the main method differed from the measured phonon-limited resistivities of 10 compounds by a factor of 1.6 on average (7 too low). Studies of one compound can differ by 70%. It differed from 16 less certain values, most of which include defects' resistance, by a factor of 1.9 on average (15 too low).", "notes_on_the_results": {"doubts": ["In RPBE the program puts the Hall tensor's numerical error at over 5%."]}}, "Hall_coefficient_at_295_K_for_assumed_scattering_1e-10_m3_C": {"r²SCAN": {"equal_mean_free_paths": 1.26, "equal_relaxation_times": -0.716}, "PBEsol": {"equal_mean_free_paths": 0.977, "equal_relaxation_times": -0.464}, "LAK": {"equal_mean_free_paths": 1.34, "equal_relaxation_times": -0.87}, "HSE06": {"equal_mean_free_paths": 1.38, "equal_relaxation_times": -0.724}, "r²SCAN with spin–orbit coupling": {"equal_mean_free_paths": -0.317, "equal_relaxation_times": -2.05}}, "its_mean_for_equal_paths": {"sign": "The methods disagree on its sign.", "range_across_methods_1e-10_m3_C": 1.7, "as_percent_of_their_mean_size": 160.0, "equal_times_give_the_opposite_sign_in": ["r²SCAN", "PBEsol", "LAK", "HSE06"]}, "by_band_in_r²SCAN_for_equal_paths": {"about": "The bands near the Fermi level, upwards in energy, but for those with next to no part. Two that a screw axis sticks together on a face of the zone count as one.", "bands": [{"percent_of_the_conductivity": 0.2, "part_of_the_mean_Hall_coefficient_1e-10_m3_C": 0.076}, {"percent_of_the_conductivity": 10.4, "part_of_the_mean_Hall_coefficient_1e-10_m3_C": 2.48}, {"percent_of_the_conductivity": 47.1, "part_of_the_mean_Hall_coefficient_1e-10_m3_C": 0.893}, {"percent_of_the_conductivity": 42.3, "part_of_the_mean_Hall_coefficient_1e-10_m3_C": -2.19}]}, "magnetoresistance": {"about": "The rise of the resistivity in a field, in % and to no finer than 0.001, for equal paths. It depends only on the field times the path. A mean is over fields and currents along x, y and z. These values have no lab check.", "transverse_mean": {"r²SCAN": {"100 T nm": 1.5, "1000 T nm": 38.0}, "PBEsol": {"100 T nm": 1.2, "1000 T nm": 38.0}, "LAK": {"100 T nm": 1.6, "1000 T nm": 38.0}, "HSE06": {"100 T nm": 1.5, "1000 T nm": 38.0}, "r²SCAN with spin–orbit coupling": {"100 T nm": 0.92, "1000 T nm": 30.0}}, "longitudinal_mean": {"r²SCAN": {"100 T nm": 1.1, "1000 T nm": 16.0}, "PBEsol": {"100 T nm": 0.88, "1000 T nm": 17.0}, "LAK": {"100 T nm": 1.2, "1000 T nm": 15.0}, "HSE06": {"100 T nm": 1.1, "1000 T nm": 16.0}, "r²SCAN with spin–orbit coupling": {"100 T nm": 0.47, "1000 T nm": 9.8}}}, "Fermi_surface": {"r²SCAN": {"rho_lambda_1e-16_ohm_m2": 12.3, "mean_speed_1e5_m_s": 10.8, "ballistic_conductance_1e15_S_m2": {"(001)": 0.554, "(110)": 0.616, "(111)": 0.63}}, "PBEsol": {"rho_lambda_1e-16_ohm_m2": 11.7, "mean_speed_1e5_m_s": 10.5, "ballistic_conductance_1e15_S_m2": {"(001)": 0.586, "(110)": 0.65, "(111)": 0.665}}, "LAK": {"rho_lambda_1e-16_ohm_m2": 13.1, "mean_speed_1e5_m_s": 10.8, "ballistic_conductance_1e15_S_m2": {"(001)": 0.522, "(110)": 0.58, "(111)": 0.593}}, "HSE06": {"rho_lambda_1e-16_ohm_m2": 12.7, "mean_speed_1e5_m_s": 11.4, "ballistic_conductance_1e15_S_m2": {"(001)": 0.54, "(110)": 0.599, "(111)": 0.612}}, "r²SCAN with spin–orbit coupling": {"rho_lambda_1e-16_ohm_m2": 13.4, "mean_speed_1e5_m_s": 10.9, "ballistic_conductance_1e15_S_m2": {"(001)": 0.507, "(110)": 0.569, "(111)": 0.584}}}, "at_0_K": {"Hall_coefficient_1e-10_m3_C": {"r²SCAN": {"equal_mean_free_paths": 1.34, "equal_relaxation_times": -0.674}}, "largest_change_of_a_component_with_finer_meshes_and_sheets_in_r²SCAN": {"equal_mean_free_paths": {"1e-10_m3_C": 0.003, "percent_of_the_largest_component": 0.2}, "equal_relaxation_times": {"1e-10_m3_C": 0.002, "percent_of_the_largest_component": 0.3}}}, "copper_calculated_likewise": {"Hall_coefficient_at_295_K_1e-10_m3_C": {"with_the_phonons'_scattering": {"r²SCAN": -0.399, "PBEsol": -0.389, "RPBE": -0.477}, "equal_mean_free_paths": {"r²SCAN": -0.357, "PBEsol": -0.358, "LAK": -0.35, "HSE06": -0.375}, "equal_relaxation_times": {"r²SCAN": -0.452, "PBEsol": -0.453, "LAK": -0.444, "HSE06": -0.472}}, "transverse_magnetoresistance_at_100_T_nm_percent": {"r²SCAN": 0.027, "PBEsol": 0.027, "LAK": 0.027, "HSE06": 0.028}}, "structure_in_r²SCAN": {"conventional_cell": {"lengths_A": [6.6781, 6.6781, 6.6781], "angles_deg": [90.0, 90.0, 90.0]}, "primitive_vectors_A": [[0.0, 3.339, 3.339], [3.339, 0.0, 3.339], [3.339, 3.339, 0.0]], "fractional_sites": [["Li", 0.25, 0.25, 0.25], ["Li", 0.75, 0.75, 0.75], ["Cd", 0.0, 0.0, 0.0], ["Sn", 0.5, 0.5, 0.5]]}, "notes_on_the_results": {"doubts": ["Its lattice has imaginary harmonic phonons at 295 K in r²SCAN, of up to 1.4i meV. Whether the real crystal keeps this structure wasn't calculated. In r²SCAN the program warned that its phonons hadn't converged with their meshes.", "The mean Hall coefficient's sign depends on the scattering: r²SCAN's for equal paths is the opposite of that for equal times, and so may be wrong.", "In r²SCAN its bands' parts of the mean Hall coefficient for equal paths nearly cancel, so unequal scattering could change even its sign."]}, "run_times": ["r²SCAN relaxation of the crystal, with a search for lower electronic states, in our DFT code (4 atoms): 20 s on 32 vCPUs (Intel Xeon).", "r²SCAN Fermi sheets at 295 K, with their orbits in a magnetic field, in our DFT code (4 atoms): 133 s on 16 vCPUs (Intel Xeon).", "r²SCAN Fermi sheets at 0 K, with their orbits in a magnetic field, in our DFT code, 2 runs (4 atoms): 31 to 32 s each on 16 vCPUs (Intel Xeon).", "PBEsol Fermi sheets at 295 K, with their orbits in a magnetic field, in our DFT code (4 atoms): 57 s on 16 vCPUs (AMD EPYC).", "LAK Fermi sheets at 295 K, with their orbits in a magnetic field, in our DFT code (4 atoms): 65 s on 16 vCPUs (AMD EPYC).", "HSE06 Fermi sheets at 295 K, with their orbits in a magnetic field, in our DFT code (4 atoms): 70 s on 16 vCPUs (Intel Xeon).", "r²SCAN with spin–orbit coupling Fermi sheets at 295 K, with their orbits in a magnetic field, in our DFT code (4 atoms): 73 s on 16 vCPUs (AMD EPYC).", "r²SCAN phonons and their Hall coefficient, in our DFT code (4 atoms): 460 s on 32 vCPUs (AMD EPYC).", "PBEsol relaxation of the crystal, with a search for lower electronic states, in our DFT code (4 atoms): 52 s on 32 vCPUs (Intel Xeon).", "PBEsol phonons and their Hall coefficient, in our DFT code (4 atoms): 446 s on 32 vCPUs (AMD EPYC).", "RPBE relaxation of the crystal, with a search for lower electronic states, in our DFT code (4 atoms): 27 s on 32 vCPUs (Intel Xeon).", "RPBE phonons and their Hall coefficient, in our DFT code (4 atoms): 695 s on 32 vCPUs (Intel Xeon)."]}